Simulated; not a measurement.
{"formula": "AcUZrS6", "space_group": "P-31c", "property": "orbital make-up of the electronic states", "method": {"name": "r²SCAN+rVV10, with Löwdin's projections of the states", "program": "our DFT code", "known_error": "In our tests on 61 crystals, our DFT code and VASP agreed within 0.05 eV on a centre and 1 point on a share nine times in ten, but another choice of orbitals often changes a share by 10 to 60% of itself, and typically moves a centre by 0.1 eV, or by 0.3 for an early metal's d and 0.7 for a metal's p."}, "notes": ["Our DFT code projects the states on free atoms' orbitals, made orthogonal by Löwdin's method, and our own script averages over energy, so counts and shares are approximate.", "A shell's centre is the mean energy of the middle 80% of its filled states, over all its element's atoms, and its marks are the means around their 10% and 90% points. Its count includes its share of the bonds, so a formally empty shell has one too.", "In reality the 5f states of U are much changed by spin–orbit coupling and by correlation, which are left out, so their figures are only a rough guide.", "The shares of the highest filled and the lowest empty state are means over any states that are degenerate with them. Those within 0.3 eV can differ, since a flatter band nearby can outweigh that state.", "The rest of the states lies in shells that aren't named, such as most elements' outer s, or in no orbital, as between the atoms. Most metals' empty p shells aren't projected on, so their neighbours' counts and shares take in part of that weight.", "The d shells of Ac and U are wide enough to take in part of the neighbours' states, so their weight in the filled states can be too high.", "The f shell of Ac is empty in the free atom, so its count is mixed in from other states, and its weight in the filled states depends much on the projection.", "The remaining notes are on the crystal's structure and ground state.", "A partly filled 5f shell has several states in r²SCAN, and a calculation can end in one that is up to 0.1 eV per atom above the lowest, with another gap and another ranking of the magnetic orders.", "The ground state's moments on uranium are the spins alone, without the orbital moments that spin–orbit coupling brings. The real moments on uranium, and their order, may be quite different, or they may vanish.", "r²SCAN puts the filled 5f levels of uranium too high and the empty ones too low, so the real gap may be much wider than r²SCAN's.", "With spin–orbit coupling a gap in r²SCAN+rVV10 is usually too narrow, so it needn't be nearer the real one than the gap without.", "r²SCAN+rVV10 can choose the wrong magnetic order, or give one to a crystal that really has none."], "caution": "The crystal's structure or ground state is in some doubt; see the notes after the results.", "structure": {"cell": {"a": 6.697, "c": 12.55}, "sites": [["Ac", "2b", 0, 0, 0], ["U", "2c", "1/3", "2/3", 0.25], ["Zr", "2d", "2/3", "1/3", 0.25], ["S", "12i", 0.0055, 0.3749, 0.6318]], "relaxed_in": "r²SCAN+rVV10", "starting_structure": "a calculated one from the Alexandria database"}, "values": {"filled_shells": {"Ac 6d": {"electrons_per_atom": 1.6, "centre_eV": null, "lower_mark_eV": null, "upper_mark_eV": -1.3}, "Ac 5f": {"electrons_per_atom": 0.5, "centre_eV": -2.91, "lower_mark_eV": -11.2, "upper_mark_eV": -1.0}, "U 6d": {"electrons_per_atom": 2.6, "centre_eV": null, "lower_mark_eV": null, "upper_mark_eV": -1.6}, "U 5f": {"electrons_per_atom": 2.8, "centre_eV": -0.91, "lower_mark_eV": -2.4, "upper_mark_eV": 0.0}, "Zr 4d": {"electrons_per_atom": 2.5, "centre_eV": null, "lower_mark_eV": null, "upper_mark_eV": -1.7}, "S 3p": {"electrons_per_atom": 4.5, "centre_eV": -2.15, "lower_mark_eV": -3.5, "upper_mark_eV": -0.9}}, "shares_within_0.3_eV_of_the_valence_band_top_percent": {"U 5f": 96, "S 3p": 3}, "shares_within_0.3_eV_of_the_conduction_band_bottom_percent": {"U 5f": 63, "Zr 4d": 15, "S 3p": 13, "Ac 6d": 3, "U 6d": 2, "Ac 5f": 1, "the rest": 3}, "shares_of_the_highest_filled_state_percent": {"U 5f": 94, "S 3p": 5}, "shares_of_the_lowest_empty_state_percent": {"U 5f": 66, "Zr 4d": 16, "S 3p": 10, "U 6d": 2, "Ac 6d": 2, "Ac 5f": 1, "the rest": 3}}, "ground_state": {"method": "r²SCAN+rVV10", "program": "our DFT code", "energy_above_hull_meV_per_atom": 92, "magnetic_order": "antiferromagnetic"}, "notes_on_the_results": {"notes": ["Part of Ac 6d lies far down, among the s bands, which pull its lower mark down to −11.9 eV, and can pull its centre too, which comes out at −4.19 eV, so neither is given as a value.", "Part of U 6d lies far down, among the s bands, which pull its lower mark down to −12.0 eV, and can pull its centre too, which comes out at −4.58 eV, so neither is given as a value.", "Part of Zr 4d lies far down, among the s bands, which pull its lower mark down to −9.5 eV, and can pull its centre too, which comes out at −3.28 eV, so neither is given as a value.", "Energies are from the valence-band top, and states are counted down to −12 eV, or −17 for Ac 6d, U 6d, Zr 4d and S 3p. A shell may have gaps between its marks, so its centre is a mean and needn't be a level. Weight in a distant band can pull a mark far out, and the centre too.", "The remaining notes are on the crystal's structure and ground state.", "The ground state's band edges weren't searched for again with spin–orbit coupling, so its gap with that may be too wide."]}, "run_times": {"this_property": ["Our DFT code, r²SCAN+rVV10 single point with density of states (36 atoms, 36 k-points, 225-point k-mesh for the density of states, spin-polarised): 2.5 min on 16 vCPUs (AMD EPYC)."]}}